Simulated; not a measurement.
{"step": "SiH2CH2CHCH2* → CH2CHCH2* + SiH2*", "face": "CoSi(100)", "about": "Part of a network of reactions for the thermal atomic layer deposition of CoSi on itself. The slab was cut from the crystal at rev-vdW-DF2's lattice (a = 4.419 Å), and is 7.5 Å thick, with its lowest 50% of atoms held and Co and Si outermost. In rev-vdW-DF2 it had the lowest surface energy, by only 1 to 3%, of 29 endings of 6 low-index faces that aren't polar, each in its smallest cell, at chemical potentials midway between those of the film's equilibria with its two neighbouring solids. In rev-vdW-DF2's tests of this slab with Cl, CO and an adatom, a finer k-mesh than the energies' moved an energy of adsorption by up to 0.008 eV (0.5%), a wider cell (where the site was the same) by 0.005 eV (0.3%), and more held layers by 0.01 eV (0.7%), where the percentages are of those energies' mean size. The clean slab has no moment in rev-vdW-DF2, but r²SCAN+rVV10 has a magnetic state that is 20 meV an atom lower, which isn't used.", "method": "Plane-wave PAW DFT in our DFT code. rev-vdW-DF2 made the structures and vibrations, from starts that learned potentials proposed, and r²SCAN+rVV10, optB88-vdW and RPBE are single points on those structures. optB88-vdW is close kin to rev-vdW-DF2, so their agreement shows little, and RPBE has no dispersion, so it binds large fragments too weakly. A star marks what is adsorbed. Each fragment is alone in its cell on a clean face, where a film that grows is crowded and rough. Energies are electronic, with no zero-point energy unless they say so. The slab is Co48Si48, with its lowest 48 atoms held, in a cell of 1.17 nm² by 25 Å, with a dipole correction. Its k-mesh is 2×2 shifted for structures and 3×3 for energies, which are extrapolated from a Gaussian smearing of 0.2 eV. Each energy had a search for lower electronic states. rev-vdW-DF2's also tested for a magnet, and the other methods have spin only where it found one. Wavenumbers are with the slab held still, so by the reduced mass the stretch of a bond to one of its atoms is too low, by up to about half where that atom is much the lighter. Reactants and products are each at their lowest found, and apart, from runs that aren't among those timed here. Atoms count as bonded within 1.22 times the sum of their covalent radii plus 0.1 Å, and hollows of different stacking aren't told apart.", "search": "The learned potential PET-MAD began 18 scans and 40 guesses with the bonds half made, and refined the lowest, which it also tried at 24 other places. Another learned potential climbed from 32 copies of the lowest tops. DFT tried 3 of the lowest paths, and a lower one may exist. Moves between sites and conformers are taken to be faster than the step. One calculator jumped between all these structures, which is the likely cause of any warning on its trajectory's energy.", "known_errors": ["Against 15 barriers of small molecules on Ru, Rh, Ir and NiAl, derived from measurements (three are those of functionals that match molecular beams, one of them RPBE), the mean absolute error was 0.41 eV (46% of the mean size) in rev-vdW-DF2, 0.50 (55%) in r²SCAN+rVV10, 0.35 (39%) in optB88-vdW and 0.16 (18%) in RPBE. On average rev-vdW-DF2 put the 7 from the gas 0.56 eV (77%) too low, the 5 splittings on the surface 0.29 eV (31%) too low and the 3 recombinations 0.28 eV (22%) too high. In rev-vdW-DF2, 29 differences between them of over 0.2 eV (0.87 on average) were 58% off, and 86% had the right sign. So rev-vdW-DF2 missed our pass mark (0.2 eV and 25%, with differences under 50% off and 85% right in sign). RPBE met it. Trends between faces are barely tested. No measured case had a halogen, a precursor or a large ligand, or was on Mo or a silicide.", "A random 162 steps were searched again on PET-MAD alone, about three times as hard and from another seed. In rev-vdW-DF2 its top was over 0.1 eV lower (about 14% of a typical barrier) in 24, and that much higher in 11. Only 10 of the lower ones were converged saddles that lead to the products, and those were at most 0.5 eV lower.", "As a test of the program alone, VASP made r²SCAN+rVV10 single points on the same structures for 1099 steps of smaller fragments without spin. Its barriers differed from our DFT code's by a mean 0.004 eV (0.6% of their mean size), and by at most 0.03."], "outcome": "The top is a saddle that was converged on DFT's forces, with a negative curvature along its mode. DFT relaxations from its two sides gave the structures before and after it. Those could stop at 0.05 eV/Å, so either may be a shelf and no true minimum.", "top_above_the_reactants_eV": {"rev-vdW-DF2": 0.97, "r²SCAN+rVV10": 0.93, "optB88-vdW": 1.01, "RPBE": 1.08, "range": "0.15 eV, 15% of their mean size (0.08 eV without RPBE)"}, "reaction_energy_eV": {"rev-vdW-DF2": 0.34, "r²SCAN+rVV10": 0.27, "optB88-vdW": 0.32, "RPBE": 0.32, "range": "0.07 eV, 22% of their mean size (0.07 eV without RPBE)", "signs": "agree"}, "rates": {"about": "By transition-state theory, at kT/h over the highest in free energy of the top and the two sides, with no tunnelling, diffusion or count of equivalent paths. Where two fragments meet, a constant is per site, and is to be multiplied by both coverages. The adsorbate's atoms vibrate harmonically on a rigid slab, with imaginary modes and those under 50 cm⁻¹ raised to that, which understates the entropy of what is loosely bound.", "°C": [200, 300, 400], "forward": {"rev-vdW-DF2_zero_point_change_to_the_top_eV": -0.03, "rev-vdW-DF2_prefactor_over_the_top_at_300_°C_per_s": "2.9e+12", "log10_rate_constant_per_s": {"rev-vdW-DF2": [2.4, 4.2, 5.5], "r²SCAN+rVV10": [2.8, 4.5, 5.7], "optB88-vdW": [2.0, 3.8, 5.1], "RPBE": [1.3, 3.2, 4.6], "range": [1.5, 1.3, 1.1], "range_without_RPBE": [0.8, 0.7, 0.6]}}, "backward": {"rev-vdW-DF2_zero_point_change_to_the_top_eV": -0.01, "rev-vdW-DF2_prefactor_over_the_top_at_300_°C_per_s": "2.0e+12", "log10_rate_constant_per_s": {"rev-vdW-DF2": [5.7, 6.8, 7.6], "r²SCAN+rVV10": [5.3, 6.5, 7.4], "optB88-vdW": [5.0, 6.3, 7.2], "RPBE": [4.3, 5.7, 6.7], "range": [1.4, 1.1, 0.9], "range_without_RPBE": [0.7, 0.5, 0.4]}}}, "in_rev-vdW-DF2": {"apart": {"SiH2CH2CHCH2*": "C to 1 Co (×2); Si to 2 Co and 3 Si; H to 1 Co", "CH2CHCH2*": "C to 1 Si; C to 1 Co (×2)", "SiH2*": "Si to 2 Co and 1 Si; H to 1 Co"}, "along_the_path": {"before": {"eV_against_the_top_on_the_structures_mesh": -0.95, "parting_C6–Si9_Å": 1.91, "bonded": "C to 1 Co (×2); Si to 2 Co and 3 Si; H to 1 Co"}, "top": {"eV_against_the_top_on_the_structures_mesh": 0.0, "parting_C6–Si9_Å": 2.32, "bonded": "C to 1 Co (×2); C to 1 Si; Si to 2 Co and 2 Si; H to 1 Co"}, "after": {"eV_against_the_top_on_the_structures_mesh": -0.48, "parting_C6–Si9_Å": 3.51, "bonded": "C to 1 Co (×2); C to 1 Si; Si to 3 Co and 2 Si; H to 1 Co"}}, "at_the_top": {"bonds_to_the_slab_Å": {"C1–Co(s)": [2.07], "C4–Co(s)": [2.1], "C6–Si(s)": [2.09], "Si9–Co(s)": [2.17, 2.25], "Si9–Si(s)": [2.4, 2.81], "H10–Co(s)": [1.6]}, "own_bonds_Å": {"C1–C4": 1.41, "C4–C6": 1.5, "C6–Si9": 2.32, "Si9–H10": 1.72, "Si9–H11": 1.49}, "bader_charge_e": -0.31, "bader_charges_e": {"C1": -0.14, "C4": -0.11, "C6": -0.65, "Si9": 1.46}, "work_function_eV": {"clean": 4.79, "with_it": 4.26}, "d_band_centre_of_the_bonded_atoms_when_clean_eV": -1.15, "largest_move_of_a_slab_atom_Å": 0.21, "wavenumbers_cm-1": "189i 132 177 192 254 310 356 374 417 485 509 544 599 696 727 863 891 904 973 991 1047 1126 1205 1359 1369 1473 1627 2125 2880 2957 3019 3026 3103", "structure_Å": "C1 0.00 0.00 2.03; H2 0.84 -0.63 2.34; H3 0.17 1.07 2.19; C4 -1.30 -0.53 2.02; H5 -1.44 -1.58 2.28; C6 -2.52 0.34 2.09; H7 -2.55 1.00 2.99; H8 -3.47 -0.22 2.17; Si9 -2.10 2.48 1.29; H10 -3.73 2.93 1.58; H11 -1.46 2.94 2.56; Co(s) -0.51 -0.44 0.07; Si(s) -2.76 0.54 0.02; Co(s) -1.22 2.14 -0.76; Si(s) -2.23 4.46 -0.70; Co(s) -3.77 2.90 -0.02"}}, "run_times": ["a search for a fragment's poses with the learned potential PET-MAD (107 atoms): 624 s on 16 vCPUs (AMD EPYC).", "a search for a step's saddles with the learned potential PET-MAD (107 atoms): 1,452 s on 16 vCPUs (AMD EPYC).", "rev-vdW-DF2 search for a saddle and its ends in our DFT code, with the learned potential PET-MAD choosing the steps (107 atoms): 1,143 s on 16 vCPUs (AMD EPYC).", "rev-vdW-DF2 relaxation of a slab in our DFT code (96 atoms): 26 s on 16 vCPUs (AMD EPYC).", "rev-vdW-DF2 single point on a slab in our DFT code, with a search for lower electronic states, 3 runs (96 to 107 atoms): 18 to 609 s each on 16 vCPUs (AMD EPYC).", "r²SCAN+rVV10 single point on a slab in our DFT code, with a search for lower electronic states, 2 runs (96 to 107 atoms): 173 to 276 s each on 16 vCPUs (AMD EPYC).", "optB88-vdW single point on a slab in our DFT code, with a search for lower electronic states, 2 runs (96 to 107 atoms): 42 to 72 s each on 16 vCPUs (AMD EPYC).", "RPBE single point on a slab in our DFT code, with a search for lower electronic states, 2 runs (96 to 107 atoms): 36 to 81 s each on 16 vCPUs (AMD EPYC).", "searches for saddles and their ends with a learned potential, and not DFT (107 atoms): 23 s on one shared H100.", "rev-vdW-DF2 force constants of an adsorbate by finite differences in our DFT code, 2 runs (107 atoms): 591 to 1,237 s each on 16 vCPUs (AMD EPYC)."]}